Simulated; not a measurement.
{"formula": "CuGaAl4", "space_group": "C2/m", "property": "Bader charges", "method": {"name": "r²SCAN, with Bader's analysis of the density", "program": "our DFT code", "known_error": "In our tests on over 100 crystals, our DFT code's and VASP's mean charges of an element differed by 0.01 e in the median, and by about 0.3 e at most, in perchlorates, where our DFT code's match a calculation with all the electrons."}, "notes": ["Sites are numbered by element in the order of the structure's list, and are given only where an element's atoms differ by 0.05 e or more.", "A Bader charge is not an oxidation state: in a salt it's usually smaller, and in an alloy it also counts how the atoms share the space.", "Our own script averages the atoms' charges, and gives any maximum of the density on a bond between two like atoms of a non-metal or metalloid to those atoms.", "Electrons between the atoms, as in an electride, count as an atom's unless the density has a maximum there."], "values": {"mean_charges_e": {"Cu": -0.56, "Ga": -0.66, "Al": 0.31}, "charges_of_unlike_sites_e": {"Al1": 0.25, "Al2": 0.36}, "mean_basin_volumes_Å3": {"Cu": 15.8, "Ga": 18.4, "Al": 14.2}}, "structure": {"cell": {"a": 14.17, "b": 2.859, "c": 4.77, "beta": 109.32}, "sites": [["Cu", "2a", 0, 0, 0], ["Ga", "2d", 0, 0.5, 0.5], ["Al", "4i", 0.1657, 0, 0.8373], ["Al", "4i", 0.3384, 0, 0.6729]], "relaxed_in": "r²SCAN", "starting_structure": "a calculated one from the Alexandria database"}, "ground_state": {"method": "r²SCAN", "program": "our DFT code", "energy_above_hull_meV_per_atom": 112, "magnetic_order": "none"}, "run_times": {"this_property": ["Our DFT code, r²SCAN single point with Bader charges (6 atoms, 972 k-points): 38 s on 4 vCPUs (Intel Xeon)."]}}